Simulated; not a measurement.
{"formula": "TlCrSnS4", "space_group": "Pm", "property": "relaxed structure and formation energy", "method": {"name": "r²SCAN+rVV10", "program": "our DFT code"}, "notes": ["A learned potential took the relaxation's first steps, and DFT finished it. No distortion of lower symmetry was looked for, except any that an order of spins or orbitals brings, so the crystal may be unstable against one.", "The values with spin–orbit coupling rest on a further run, with no atom moved and the spins started along c. All the others leave it out. In our tests on six compounds, our DFT code and VASP differed by 0.01 eV per atom on average in the coupling's effect on the formation energy.", "The hull is built from a list of measured and predicted phases of these elements, in the same method. Most of those were relaxed by a learned potential and then loosely by DFT, which in a few left the potential's cell as it was.", "In our tests the cohesive energies of 22 transition metals missed by 0.4 eV per atom on average, and a compound carries its elements' errors in proportion.", "Without spin–orbit coupling, which lowers free atoms of Tl, Pb, Bi and Po, the cohesive energy is too high.", "A label such as S1 counts that element's sites, in the structure's order.", "Our list of phases has no other structure of this formula, so none was compared.", "Its gap is called direct or indirect in the zone of the magnetic cell, which is twice as large as the crystal's primitive cell and folds its bands.", "Without a U, the gap in r²SCAN+rVV10 of a compound with moments on an open d shell can be several times too narrow.", "r²SCAN+rVV10 can choose the wrong magnetic order, or give one to a crystal that really has none."], "values": {"formation_energy_eV_per_atom": -0.732, "energy_above_hull_meV_per_atom": 0, "cohesive_energy_eV_per_atom": 3.86, "band_gap_eV": 0.89, "gap_is_direct": false, "least_direct_gap_eV": 1.52, "density_g_per_cm3": 4.93, "volume_Å3_per_atom": 24.22, "magnetic_order": "antiferromagnetic", "kind_of_order_is_decided_in_this_method": true, "net_moment_μB_per_formula_unit": 0.0, "formation_energy_with_spin_orbit_eV_per_atom": -0.707, "band_gap_with_spin_orbit_eV": 0.86, "dimensions_of_bonding": 3, "is_polar": true, "nearest_neighbours_Å": {"Cr–S": 2.43, "Sn–S": 2.53, "Tl–S": 3.17}, "neighbours": {"Tl": "6 S at 3.17 to 3.22 Å and 2 Tl at 3.63 Å [distorted TlS₆ trigonal prism]", "Cr": "6 S (2 at 2.43, 2 at 2.44 and 2 at 2.45 Å) [CrS₆ octahedron, angles 84 to 96°]", "Sn": "6 S (1 at 2.53, 3 at 2.55 and 2 at 2.57 Å) [SnS₆ octahedron, angles 85 to 95°]", "S1 and S2": "1 Cr at 2.43 Å, 2 Sn at 2.55 to 2.57 Å and 1 Tl at 3.20 to 3.22 Å", "S3 and S4": "2 Cr at 2.44 to 2.45 Å, 1 Sn at 2.53 to 2.55 Å and 2 Tl at 3.17 to 3.18 Å"}, "shortest_distances_of_other_pairs_Å": {"Cr–Sn": 3.58, "Cr–Cr": 3.63, "Sn–Sn": 3.63, "Tl–Cr": 3.83}, "lowest_mixture_of_other_formulas": [{"formula": "TlCr3S5", "space_group": "C2/m", "share_of_atoms": 0.429, "formation_energy_eV_per_atom": -0.998, "structure_is_from": "the Materials Project"}, {"formula": "SnS2", "space_group": "P-3m1", "share_of_atoms": 0.286, "formation_energy_eV_per_atom": -0.521, "structure_is_from": "the Materials Project"}, {"formula": "Tl2SnS3", "space_group": "Pnma", "share_of_atoms": 0.286, "formation_energy_eV_per_atom": -0.519, "structure_is_from": "our own calculations"}], "energy_above_that_mixture_meV_per_atom": -7}, "structure": {"cell": {"a": 6.209, "b": 3.627, "c": 7.841, "beta": 106.19}, "sites": [["Tl", "1a", 0, 0, 0], ["Cr", "1a", 0.15, 0, 0.5084], ["Sn", "1b", 0.6511, 0.5, 0.505], ["S", "1a", 0.5353, 0, 0.6933], ["S", "1a", 0.7659, 0, 0.3182], ["S", "1b", 0.0616, 0.5, 0.685], ["S", "1b", 0.2409, 0.5, 0.331]], "relaxed_in": "r²SCAN+rVV10", "before_relaxation": {"source": "a calculated one, made by putting other elements into a structure from the Materials Project or the Crystallography Open Database and relaxing it with the learned potential PET-OMat", "space_group": "Pm", "cell": {"a": 6.277, "b": 3.68, "c": 7.902, "beta": 105.84}, "sites": [["Tl", "1a", 0, 0, 0], ["Cr", "1a", 0.151, 0, 0.506], ["Sn", "1b", 0.6527, 0.5, 0.5024], ["S", "1a", 0.5325, 0, 0.6875], ["S", "1a", 0.7741, 0, 0.3186], ["S", "1b", 0.0626, 0.5, 0.68], ["S", "1b", 0.2401, 0.5, 0.3318]]}}, "notes_on_the_results": {"notes": ["Through its 6 S, Tl shares a face with 1 Cr, edges with 2 Tl, 1 Cr and 2 Sn, and corners with 5 Cr and 4 Sn. Through its 6 S, Cr shares a face with 1 Tl, edges with 1 Tl, 2 Cr and 4 Sn, and corners with 5 Tl. Through its 6 S, Sn shares edges with 2 Tl, 4 Cr and 2 Sn, and corners with 4 Tl.", "The formation energy is relative to hcp Tl, antiferromagnetic bcc Cr, grey Sn and orthorhombic S₈.", "The Tl₂SnS₃ in the mixture lies 18 meV per atom below a measured form, which is in space group C2/m (COD 1540278).", "The relaxed crystal is itself among the listed phases, one built by analogy with a form of KCrSnS₄."], "on_the_method": {"known_error": "On compounds with a large volume per atom in our tests, it missed measured formation enthalpies by 0.06 eV per atom and volumes by 1.7% on average. Its competing phases and elements may have used any of our builds. Put on one zero, their energies agreed within 0.13 meV per atom in nine of ten, but about one magnetic run in fifty ended in another state."}}, "run_times": {"relaxation_and_ground_state": ["Our DFT code, r²SCAN+rVV10 single point, 10 runs (7 atoms): from 7 s (120 k-points, spin-polarised, light settings) to 21 s (256 k-points, spin-polarised) on 4 vCPUs, summing to 1.8 min.", "Our DFT code, r²SCAN+rVV10 single point, 10 runs (spin-polarised, light settings): from 6 s (14 atoms, 60 k-points) to 27 s (28 atoms, 32 k-points) on 16 vCPUs, summing to 2.2 min.", "Our DFT code, r²SCAN+rVV10 relaxation, 2 runs (7 atoms, spin-polarised): 3 s (240 k-points, 2 steps) and 5 s (120 k-points, 6 steps) on one H100 GPU.", "Our DFT code, r²SCAN+rVV10 relaxation, 2 runs (spin-polarised): 13 s (7 atoms, 240 k-points, 2 steps) and 30 s (14 atoms, 120 k-points, 4 steps) on 16 vCPUs.", "Our DFT code, r²SCAN+rVV10 single point with band energies, 4 runs (14 atoms, spin-polarised): from 8 s (40 k-points, bands at 13 k-points) to 22 s (120 k-points, bands at 147 k-points) on 16 vCPUs (AMD EPYC), summing to 62 s.", "Our DFT code, r²SCAN+rVV10+SOC single point with band energies (14 atoms, 40 k-points, bands at 13 k-points): 26 s on 16 vCPUs (Intel Xeon).", "Together these used 77 vCPU-minutes and 8 s of an H100."]}}